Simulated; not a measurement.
{"formula": "Ag2Zr(SeO3)2F2", "space_group": "Cmce", "property": "point defect", "of": {"defect": "N on O's site", "site": ["O", "8f", 0, 0.2353, 0.9161]}, "method": {"name": "r²SCAN supercell at one k-point, searched from several starting structures in PBEsol, corrected for its size, and set against HSE06's band edges", "program": "VASP 6.6.1, with our DFT code for the band edges and the permittivity, our DFT code for the search for higher spins, and pydefect 0.10.1 for the correction", "known_error": "Twenty-four acceptors' levels were 0.26 eV from measured ones on average, and mostly too deep; formation energies were 0.5 eV off for Schottky and Frenkel pairs, nearly all in halides, and a like calculation of neutral oxygen vacancies was 0.8 eV off."}, "notes": ["The remaining notes are on the crystal's structure and ground state.", "r²SCAN puts Cu's and Ag's filled d levels too high, so such a compound's gap is typically 0.8 to 1.5 eV too narrow, and can close."], "caution": "Some of these results are doubtful; see the notes after them.", "structure": {"cell": {"a": 7.404, "b": 31.432, "c": 6.29}, "sites": [["Ag", "8d", 0.2204, 0, 0], ["Ag", "8e", 0.25, 0.2328, 0.25], ["Zr", "8e", 0.25, 0.1193, 0.25], ["Se", "8f", 0, 0.0756, 0.6623], ["Se", "8f", 0, 0.182, 0.8721], ["O", "8f", 0, 0.0243, 0.7364], ["O", "8f", 0, 0.2353, 0.9161], ["O", "16g", 0.183, 0.0741, 0.491], ["O", "16g", 0.1823, 0.1685, 0.0259], ["F", "8f", 0, 0.0933, 0.1215], ["F", "8f", 0, 0.1453, 0.3869]], "relaxed_in": "r²SCAN", "starting_structure": "a measured one from the Crystallography Open Database"}, "values": {"host_band_gap_eV": 3.75, "stable_charges": null, "transition_levels": [{"charges": "+1/0", "above_valence_band_eV": null, "below_conduction_band_eV": null}, {"charges": "0/-1", "above_valence_band_eV": null, "below_conduction_band_eV": null}], "formation_energy_with_fermi_level_at_valence_band_top_eV": {"+1": null, "0": null, "-1": 4.92}, "formation_energy_with_fermi_level_in_mid_gap_eV": 3.05, "growth_for_these_energies": {"chemical_potentials_from_elements_at_0_K_eV": {"N": -1.03, "O": -1.06}, "in_equilibrium_with": ["N₂ gas at 1000 K and 1 bar", "solid ZrF₄ from the Materials Project", "solid Zr(SeO₃)₂ (structure by analogy)", "solid Ag₂Se from the Materials Project"]}, "unpaired_electrons": {"+1": null, "0": 1, "-1": 0}}, "ground_state": {"method": "r²SCAN", "program": "our DFT code", "energy_above_hull_meV_per_atom": 0, "magnetic_order": "none"}, "notes_on_the_results": {"notes": ["Charges from +1 to −1 were calculated, in a supercell of 104 atoms whose images lie 9.7 Å apart. There, at one mean-value k-point, away from Γ, VASP relaxed eleven defect structures with PBEsol, and then, with r²SCAN, the best at each charge that the defect held. A relaxation stops, often at its first step in the second functional, once it is predicted to gain under 4 meV more in the first or 8 meV in the second, and that gain is counted. One that runs out of steps may have up to 50 meV left. The size correction (after Kumagai and Oba) uses a static permittivity of 8.8 to 10.7 by axis. Of three sites it is on the one that is lowest at a charge of −1, by 0.55 and 0.58 eV in PBEsol. Its other charges were started only there, and on another site its levels may differ. Of the four sites that O has, only three were calculated.", "Aligned by the mean electrostatic potential, HSE06's valence-band top lies 0.83 eV below r²SCAN's, and its conduction-band bottom 0.44 eV above r²SCAN's, whose gap is 2.48 eV with the supercell's settings. Unless it is said below, a deep level stays put while those edges move, so its depth changes by that edge's shift.", "At a charge of −1, it has 1 Se at 1.74 Å and 2 Ag at 2.23 Å, where O had 1 Se at 1.70 Å and 2 Ag at 2.35 Å. At a charge of 0, with one unpaired electron and 41% of the atoms' spin on one N, it has 1 Se at 1.80 Å and 4 Ag at 2.25 to 2.34 Å, where O had 1 Se at 1.70 Å and 2 Ag at 2.35 Å. At a charge of +1, it has 1 Se at 1.81 Å and 4 Ag at 2.23 to 2.29 Å, where O had 1 Se at 1.70 Å and 2 Ag at 2.35 Å.", "By these energies the crystal can't form from F₂ and O₂ at 1000 K and 1 bar (−1.09 eV for F and −1.10 eV for O), so the growth that needs the least of those gases is taken, whether or not it is the best.", "Where a closed shell's last filled and first empty orbitals lay close in energy and were at least partly localised, our DFT code relaxed it in r²SCAN both without spin and as a triplet. For the charge of +1, where they lay 0.02 eV apart, the triplet puts a hole into the valence band, and so isn't counted as a state of the defect; its total energy is 0.24 eV lower than the closed shell's. With the true, wider gap the defect might hold such a triplet, so the spin at +1 is unsure in r²SCAN. No state with opposed spins and no net moment was sought.", "For the charge of +1 the higher spin is passed over only for how its spread carriers are counted. With the true, wider gap the defect might hold them otherwise than in r²SCAN, and that spin might then be the lower. So the energy at a charge of +1 turns on that, and isn't settled. That leaves the list of stable charges and the level (+1/0) unsettled.", "The following capture's numbers are only for information, and aren't settled, since the energy of one of its two charges isn't. At a charge of 0 the defect can capture an electron from the conduction-band bottom, which frees 2.47 eV. The atoms then move, by 6.6 amu^½ Å in mass-weighted distance, and give 0.65 eV to phonons, so the emission peaks at 1.82 eV. Of that relaxation, 0.28 eV is the correction for the cell's size, mostly for the ions' polarisation beyond it. The motion and its forces are only those within the cell. By the forces that set off that motion, the phonons' mean energy is 60 meV. That makes the band 0.47 eV wide at half its height in the cold, and 0.51 eV at 300 K. The classical barrier to capture and the Huang–Rhys factor are too sensitive to the small forces that were left on the initial structure to be given. Any error in HSE06's gap passes into these energies. Stiff modes rule the phonons' mean energy, and far softer ones the atoms' motion, so a Huang–Rhys factor made from that energy couldn't be trusted. The electron is taken from its band's edge, though by this method it first traps itself in this crystal, by perhaps 0.20 eV, which would lower the zero-phonon line by as much. In our tests in GaN, this method's emission peaks were 0.15 to 0.9 eV too low.", "This method gives each carrier all of its band edge's move from r²SCAN to HSE06, or none of it, though a carrier may really take a part. Carriers that several atoms near the defect share are given none, which may leave the calculated state too low at a charge of +1 and 0. So the energy at a charge of +1 or 0 turns on that, and isn't settled. That leaves the list of stable charges and the levels (+1/0) and (0/−1) unsettled.", "By this method, the last hole at a charge of +1 is bound hardly more deeply, if at all, than one that traps itself in the perfect crystal, which gains 0.61 eV with its self-interaction avoided. So it may belong or pass to the host, and that charge may not be stable. Only the nearest neighbours are listed, so longer bonds may be left out. HSE06 often makes so wide a gap too narrow, by a few tenths of an eV or, in the widest, by over 2 eV, so levels may lie further from one edge or both than is given, and one just inside the true gap may be missed. The edges' error also passes into the formation energies of charged states, and of those with a shallow or localised carrier.", "With two or more holes, this defect may have a lower structure than the search found, since the atoms around it can then bond or move in more ways than were tried. So the values that this is likeliest to change aren't given, and the others are for the structures that were found."]}, "run_times": {"this_property": ["Our DFT code, r²SCAN single point (52 atoms, 12 k-points): 22 s on 4 vCPUs (AMD EPYC).", "Our DFT code, HSE06 single point (52 atoms, 12 k-points): 2.9 min on 32 vCPUs (AMD EPYC).", "Our DFT code, r²SCAN single point with band energies (52 atoms, 32 k-points, bands at 4 k-points): 14 s on 16 vCPUs (AMD EPYC).", "Our DFT code, r²SCAN DFPT Γ-point phonons, permittivity and Born charges with their ground state (52 atoms, 32 k-points, further k-points of its own for the field's response): 7.3 min on 16 vCPUs (AMD EPYC).", "pydefect, finite-size charge corrections, 20 runs: 2 to 4 s each on 4 vCPUs (AMD EPYC), summing to 51 s.", "Our DFT code, r²SCAN relaxation of a supercell's atoms, to compare its spins (104 atoms, 1 k-point, 4 steps): 4.6 min on 4 vCPUs (Intel Xeon).", "Our DFT code, r²SCAN relaxation of a supercell's atoms, to compare its spins (104 atoms, 1 k-point, spin-polarised, 6 steps): 6.3 min on 16 vCPUs (Intel Xeon).", "Its runs, timed or not, include those on the perfect crystal, and any on an element, but not those behind its hull of competing phases."]}}